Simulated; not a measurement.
{"title": "Diffusion of Pd through MoP, by Mo vacancies", "series": ["Guests in MoP, on the Mo site", "Pd in conducting borides, oxides and phosphides, on a metal's site"], "method": "Plane-wave PAW DFT in our DFT code, in a neutral periodic cell of the ideal crystal, of fixed size, at 0 K, with no zero-point energy or spin–orbit coupling. The learned potential PET-OMat-S 1.0 proposed starting structures, and gives none of the values. r²SCAN relaxed them with quicker settings: a 2×2×2 k-mesh, a smearing of 0.2 eV, coarser grids, larger cores for a host's late metals, and plane waves that fade out around 390 eV. r²SCAN's energies are single points at those structures, on a 5×5×5 mesh (interpolated from a coarser one) with that cutoff at 450 eV and a search for lower electronic and magnetic states, and are extrapolated from a smearing of 0.1 eV to none. PBEsol, RPBE and optB86b-vdW gave single points on the coarse mesh, with spin only where r²SCAN has moments and with those structures stretched to each one's own lattice, and take r²SCAN's correction for the mesh.", "search": "The potential found 12 forms and tried 95 paths between them. r²SCAN then made 15 relaxations, screened the saddles that could matter by single points, and made 13 climbing-image elastic bands, from bent starts. No saddle's vibrations were calculated. The search allows one vacancy, within 5.8 Å of the guest, and at most one host atom on a wrong site, so it leaves out clusters of vacancies. This is diffusion through the perfect lattice, while in a real film grain boundaries are often much faster.", "definitions": "The migration barrier is the highest saddle of the lowest path found on which the guest can travel without end, over the defect's lowest form. The pair has to travel as a whole, so the vacancy must also get round the guest, or leave it and come back. A binding energy is positive where the two attract. The activation energies are the highest saddle over the lone guest on its site, with and without the cost of making the vacancy, and hold at low temperature while few guests are paired. But where a vacancy costs less than the binding energy, most guests on these sites are paired in equilibrium, so the one with equilibrium vacancies counts from the pair, and equals the migration barrier. Clusters aren't allowed for. A guest that prefers another sort of site has to pay that difference too. A removed host atom goes to a reservoir at either of two limits. Each is where the host meets that pure element (body-centred cubic Mo; black P) or, if that comes first, where the other element's vacancies cost nothing. Each method has its own limits, which are named as in r²SCAN. These are outer bounds, which ignore antisites, the host's other compounds and any that the guest would form. A relaxation volume is by how much the defect would swell the crystal at a fixed shape (which the bulk modulus also assumes), and directions are on the conventional cell's three axes.", "known_errors": "Against measurements, the main method's activation energies with equilibrium vacancies, taken at a pure element's chemical potential or midway between the two and not at these records' narrower limits, were 51% off on average (2.25 eV, and at worst 101% too high, for Mo in MoSi₂) for 10 cases in TiC, ZrC, NbC, NiAl, MoSi₂, TiSi₂, CoSi₂ and TiN, and 9 were too high. That misses our mark for the values. The other functionals erred alike. The cell's size and the search's limits explain a part. The rest, which wasn't tested, is probably that real samples are off stoichiometry, and diffuse by clusters of defects or along boundaries. So diffusion in a real film may be many decades faster. The barrier wasn't checked apart from the other terms. In tests, a final mesh 1.6 times as dense moved 9 barriers by 0.01 eV on average (0.4% of their size, and 0.03 eV at most), and 21 vacancies' formation energies by 0.03 eV on average (1.4% of their size, and 0.13 eV at most). Cells of twice the size moved 14 barriers by 0.09 eV on average (3.0% of their size, and 0.39 eV at most), and 12 vacancies' formation energies by 0.07 eV on average (2.3% of their size, and 0.29 eV at most). VASP in our DFT code's place moved 7 barriers by 0.01 eV on average (0.3% of their size, and 0.02 eV at most), and 4 vacancies' formation energies by 0.01 eV on average (0.3% of their size, and 0.02 eV at most). The search can miss a lower path or form. Of 53 routes that a test searched again, twice as hard and with other potentials, 4 ended with a saddle or a resting form over 0.1 eV lower, and 2 with one that much higher, by up to 23% of the barrier. Binding energies are less sure in proportion. The denser mesh moved 7 of them by 0.03 eV on average (9% of their size, and 0.06 eV at most), and the larger cells moved 10 by 0.04 eV (10%, and 0.14 eV at most).", "doubts": ["Some of these results are doubtful; see the notes after them."], "host": {"name": "MoP", "structure": "WC type", "space_group": "P-6m2 (187)", "r²SCAN lattice constants, Å": [3.236, 3.236, 3.181], "r²SCAN bulk modulus, GPa": 233, "supercell": "128 sites, at least 12.73 Å from their images", "formation energy, eV per atom": {"r²SCAN": -0.71, "PBEsol": -0.76, "RPBE": -0.63, "optB86b-vdW": -0.69}, "r²SCAN mean Bader charges, e": {"Mo": 0.81, "P": -0.81}, "r²SCAN chemical potentials, in eV from the pure elements'": {"Mo-rich": {"Mo": 0.0, "P": -1.41}, "P-rich": {"Mo": -1.41, "P": 0.0}}}, "values": {"migration barrier, eV": {"r²SCAN": 3.88, "PBEsol": 4.06, "RPBE": 3.74, "optB86b-vdW": 3.89}, "vacancy's formation energy, eV": {"against pure Mo": {"r²SCAN": 2.31, "PBEsol": 2.41, "RPBE": 2.08, "optB86b-vdW": 2.24}, "Mo-rich": {"r²SCAN": 2.31, "PBEsol": 2.41, "RPBE": 2.08, "optB86b-vdW": 2.24}, "P-rich": {"r²SCAN": 0.9, "PBEsol": 0.88, "RPBE": 0.82, "optB86b-vdW": 0.87}}, "activation energy with equilibrium vacancies, eV": {"Mo-rich": {"r²SCAN": 5.96, "PBEsol": 6.28, "RPBE": 5.6, "optB86b-vdW": 5.94}, "P-rich": {"r²SCAN": 4.55, "PBEsol": 4.75, "RPBE": 4.35, "optB86b-vdW": 4.57}}, "binding energy of the lowest pair, eV": {"r²SCAN": 0.23, "PBEsol": 0.19, "RPBE": 0.21, "optB86b-vdW": 0.2}, "activation energy at a fixed concentration of vacancies, eV": {"r²SCAN": 3.65, "PBEsol": 3.87, "RPBE": 3.53, "optB86b-vdW": 3.7}, "r²SCAN binding energy of a pair 5.6 Å apart, partly with the quicker settings, eV": -0.02, "the path's highest hop that moves the guest": {"in which": "the guest moves 3.21 Å", "its top over the lowest pair, eV": {"r²SCAN": 0.84, "PBEsol": 0.88, "RPBE": 0.81, "optB86b-vdW": 0.84}}, "directions": "That barrier is for travel within the (0 0 1) plane or any equivalent. A vacancy that goes further than 5.8 Å from the guest wasn't tried, and might open more directions at that barrier.", "migration barrier in all three dimensions (an upper bound), eV": {"r²SCAN": 5.28, "PBEsol": 5.58, "RPBE": 5.02, "optB86b-vdW": 5.35}, "agreement": "r²SCAN, PBEsol, RPBE and optB86b-vdW put the migration barrier from 3.74 to 4.06 eV, a spread of 8% of r²SCAN's value."}, "rates": {"about": "Each is log₁₀ of a rate in s⁻¹, as ν exp(−E/kT) with that functional's energy. ν is 8.1 THz, the frequency in a sine-shaped well of the limiting hop's r²SCAN height, length and mass. That leaves out the entropy and the number of equivalent hops, which can add two or more decades, and an error of 0.1 eV is 0.75 decades at 400 °C.", "one pair's passages over the highest saddle": {"100 °C": {"r²SCAN": -39.5, "PBEsol": -41.9, "RPBE": -37.6, "optB86b-vdW": -39.7}, "400 °C": {"r²SCAN": -16.1, "PBEsol": -17.5, "RPBE": -15.1, "optB86b-vdW": -16.3}, "800 °C": {"r²SCAN": -5.3, "PBEsol": -6.2, "RPBE": -4.7, "optB86b-vdW": -5.4}}}, "the lowest form, in r²SCAN": {"form": "The guest is on a site of Mo, 0.03 Å from its centre. Empty site: Mo (3.2 Å from the guest).", "guest's nearest atoms' distances, Å": {"P": [2.49, 2.49, 2.5, 2.5, 2.52, 2.52], "Mo": [3.17, 3.19, 3.23]}, "guest's Bader charge, e": -0.01, "guest's Bader volume, Å³": 15.4, "guest's moment, μB": 0.0, "relaxation volume, Å³": 0.0, "atoms around the guest (x y z from it, Å)": "P 0.00 1.89 -1.62; P -1.65 -0.92 -1.63; P 0.00 1.89 1.63; P -1.65 -0.92 1.64; P 1.65 -0.95 -1.64; P 1.65 -0.95 1.65; Mo -0.01 0.01 -3.17; Mo -0.01 0.01 3.19; Mo 1.61 -2.79 0.01; Mo -1.65 -2.79 0.01; Mo -1.63 2.84 0.01; Mo 1.61 2.85 0.01; Mo -3.28 0.01 0.01"}, "the highest saddle, in r²SCAN": {"on a hop in which": "an atom of Mo moves 1.66 Å", "that atom's nearest atoms' distances, Å": {"P": [2.29, 2.29, 2.52, 2.53, 2.95, 2.95], "Mo": [2.65]}, "guest's nearest atoms' distances, Å": {"P": [2.46, 2.47, 2.49, 2.49, 2.55, 2.55], "Mo": [3.18, 3.18, 3.19]}, "guest's Bader charge, e": -0.02, "guest's Bader volume, Å³": 15.3, "guest's moment, μB": 0.0, "relaxation volume, Å³": 6.8, "atoms around the guest (x y z from it, Å)": "P 0.01 1.84 -1.63; P 0.01 1.84 1.64; P -1.59 -0.98 -1.64; P -1.59 -0.98 1.65; P 1.69 -1.01 -1.62; P 1.69 -1.01 1.62; Mo 0.04 -0.05 -3.18; Mo 0.04 -0.05 3.18; Mo -3.19 -0.05 0.00; Mo -1.60 2.79 0.00; Mo 1.59 2.83 0.00; Mo -1.60 -2.85 0.00; Mo 1.64 -2.88 0.00"}, "path": {"about": "Energies here are r²SCAN's with the quicker settings, over form A, which is the lowest with the final ones. These hops can be repeated without end, and each round advances the guest by 2.8 Å along [2 1 0] on average.", "forms": {"A": {"energy, eV": 0.0, "form": "The guest is on a site of Mo, 0.03 Å from its centre. Empty site: Mo (3.2 Å from the guest)."}, "B": {"energy, eV": 3.59, "form": "The guest is on a site of Mo, 0.1 Å from its centre. Empty or shared sites: Mo (3.2 Å from the guest), Mo (3.2 Å from the guest). An atom of Mo (3.2 Å from the guest) lies off the sites, 2.24 Å from an atom of P."}, "C": {"energy, eV": 3.6, "form": "The guest is on a site of Mo, 0.01 Å from its centre. Empty or shared sites: Mo (3.2 Å from the guest), Mo (5.6 Å from the guest). An atom of Mo (4.5 Å from the guest) lies off the sites, 2.27 Å from an atom of P."}, "D": {"energy, eV": 0.25, "form": "The guest is on a site of Mo, 0.03 Å from its centre. Empty site: Mo (5.6 Å from the guest)."}}, "hops": [{"from": "A", "to": "B", "in which": "an atom of Mo moves 1.67 Å", "top, eV": 3.71}, {"from": "B", "to": "A", "in which": "an atom of Mo moves 1.67 Å", "top, eV": 3.71}, {"from": "A", "to": "C", "in which": "an atom of Mo moves 1.66 Å", "top, eV": 3.84}, {"from": "C", "to": "D", "in which": "an atom of Mo moves 1.66 Å", "top, eV": 3.85}, {"from": "D", "to": "C", "in which": "an atom of Mo moves 1.66 Å", "top, eV": 3.85}, {"from": "C", "to": "A", "in which": "an atom of Mo moves 1.66 Å", "top, eV": 3.84}, {"from": "A", "to": "A", "in which": "the guest moves 3.21 Å", "top, eV": 0.82}]}, "notes_on_the_results": {"doubts": ["The final run for the highest saddle fell 0.09 eV into another electronic or magnetic state, and the atoms weren't relaxed again.", "The final run for another saddle fell 0.11 eV into another electronic or magnetic state, and the atoms weren't relaxed again.", "A host atom's hop limits the path, and atoms can take wrong sites well under its top. Cycles with two host atoms on wrong sites weren't tried, so the barrier is an upper bound."]}, "run_times": ["r²SCAN relaxation of the perfect supercell, in our DFT code (128 atoms): 72 s on 16 vCPUs (AMD EPYC).", "r²SCAN single points at the full cutoff, on the fine mesh with a search for lower electronic states, and on the coarse mesh, in our DFT code (128 atoms): 1,116 s on 16 vCPUs (Intel Xeon).", "single points in PBEsol, RPBE, optB86b-vdW, in our DFT code, 2 runs (127 to 128 atoms): 131 to 164 s each on 8 vCPUs (AMD EPYC).", "relaxations of a reference crystal or molecule in each functional, in our DFT code, 8 runs (1 to 8 atoms): 5 to 62 s each on 8 vCPUs (AMD EPYC, Intel Xeon).", "a search for forms and paths with the learned potential PET-OMat-S 1.0, which only proposes structures (127 atoms): 1,057 s on 8 vCPUs (AMD EPYC).", "a stretch of the search for the lowest path, which is many r²SCAN relaxations and elastic bands, in our DFT code (127 atoms): 404 s on one H100.", "r²SCAN single points at the full cutoff, on the fine mesh with a search for lower electronic states, and on the coarse mesh, in our DFT code, 7 runs (127 to 128 atoms): 34 to 73 s each on one H100.", "single points in PBEsol, RPBE, optB86b-vdW, in our DFT code, 2 runs (127 to 128 atoms): 11 to 143 s each on one H100.", "a search for single sites' forms with the learned potential PET-OMat-S 1.0, which only proposes structures, 2 runs (127 to 128 atoms): 59 to 412 s each on 4 vCPUs (AMD EPYC, Intel Xeon).", "r²SCAN relaxations of one site, in our DFT code, 2 runs (127 to 128 atoms): 73 to 115 s each on 8 vCPUs (AMD EPYC, AMD EPYC 9755).", "r²SCAN single points at the full cutoff, on the fine mesh with a search for lower electronic states, and on the coarse mesh, in our DFT code (127 atoms): 407 s on 32 vCPUs (AMD EPYC)."]}